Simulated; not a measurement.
{"material": "amorphous SiO₂/largely crystalline HfO₂ with an oxide layer of 50% V and 50% Y", "family": "dipole layers between amorphous silica and largely crystalline hafnia", "design": {"dopant": "V", "codopant": "Y", "share": 50}, "added_cations_1e14_per_cm2": {"V": 3.63, "Y": 3.63}, "method": "Learned potentials made this structure. NEP89 quenched the two films, and PET-MAD relaxed them, and then, with every mass set to 25 u, melted the middle of the stack at 5000 K, held it at 3200 K for 4.5 ps, cooled it to 1400 K in 9 ps and then to 100 K, and relaxed it. r²SCAN at 500 eV (PAW, Γ point, dipole correction) then relaxed it for up to 12 steps, towards 0.12 eV/Å. Atoms tagged 0 stayed where the potentials put them, and those tagged 2 moved as one body. The undoped stacks' and crystalline oxides' values were calculated beforehand in the DFT code, with the same PAW files. A threshold shift is the vacuum step of a blank, which is the same stack with a layer of HfO₂, less this stack's.", "check_against_measurements": "This method missed its check: for six elements, differences between mean shifts were 0.32 V off, where 0.25 was allowed and predicting no change gives 0.44. That supports a large change's direction, and not its size. The other quantities are unchecked. No measured shift was compared for V. Measured with Y alone, in other stacks: −0.14 V for 0.1 nm of its oxide, and −0.22 V for 0.7 nm (Zheng et al., IEEE Transactions on Electron Devices, 2022).", "limits": "There is no silicon channel, gate metal or fixed charge, and the layer was put at the interface by hand. The potentials have no explicit long-range electrostatics. PET-MAD's energies favour large dipoles more than r²SCAN's do, so it probably exaggerates differences between layers. The slab's free faces can set its gap. The melt's height is fixed by an assumed volume for each oxide, which the added thickness mostly repeats.", "note": "This is one small glass. Its step scatters from glass to glass by 0.6 to 1.2 V, depending on the layer, so only the mean of many is a prediction. A state's shares are as the DFT code divides it among the atoms, and another division would give other shares.", "zero_of_the_shifts": "The blank only adds HfO₂ to HfO₂, which should shift nothing, yet its vacuum step lies 0.26 ± 0.05 V from that of the stack with no layer, for an unknown cause. So the zero of these shifts is unsure by about that much, and those from the blank were mostly more negative than the measured ones. This layer's mean shift is negative from the blank and positive from the stack with no layer, so the calculation doesn't show which way it moves a threshold.", "threshold_shift_of_all_cells_V": {"mean": -0.261, "standard_error": 0.068, "cells": 127, "mean_from_the_stack_with_no_layer": 0.007}, "r2SCAN": {"vacuum_step_hafnia_less_silica_eV": -0.564, "slab_gap_eV": 2.083, "highest_filled_state_shares": {"Si": 0.0, "O": 0.95, "Hf": 0.05, "Y": 0.0, "V": 0.0}, "lowest_empty_state_shares": {"Si": 0.0, "O": 0.23, "Hf": 0.03, "Y": 0.01, "V": 0.74}, "threshold_shift_V": -0.916, "largest_force_left_eV_per_angstrom": 0.053, "dopants": {"V": {"effective_coordination_number": 4.12, "oxygen_bond_angstrom": 1.743, "share_of_its_oxygens_on_Si": 0.11, "share_of_its_oxygens_on_Hf": 0.78}, "Y": {"effective_coordination_number": 5.38, "oxygen_bond_angstrom": 2.259, "share_of_its_oxygens_on_Si": 0.5, "share_of_its_oxygens_on_Hf": 0.55}}, "Si_O_Si_bridges": 42, "oxygens_on_one_Si": 12, "O_O_bonds": 0}, "structure_from_the_learned_potentials": {"cell_angstrom": [10.5, 10.5, 30.0], "elements": "Si O Si O O O O O O Si O O Si O O O Si O O O Si O O O Si O O O O O Si O Si Si Si Si Si Si O O O O O Si Si O O O Si O O Si O Si Si O O Si O Si O O O O Si O O O O O Si O O Hf O O O O O O O O Hf Hf O Hf O O Hf O O O O O O O O O Hf Hf Hf Hf Hf Hf Hf O Hf O O O O O Hf Hf Hf Hf O O O Hf O O O Hf O O O Hf O O O O O Hf Hf O O O O Hf O Hf O O Y Y O O V O V O O O Y O V O O O O O Y V O O O O", "tags": "001010011000010001111111000001010000111000110110110101100110010001101110211221221112112121212112221212111221111211212211222211222212122112121221111111111111111111111111", "positions_angstrom": [[4.132, 8.754, 6.129], [2.688, 8.373, 5.427], [9.946, 9.787, 12.113], [7.721, 10.191, 6.49], [7.799, 7.089, 10.025], [3.812, 10.216, 6.737], [1.936, 1.716, 6.247], [3.832, 3.412, 10.166], [1.905, 6.938, 12.717], [5.612, 3.394, 6.841], [0.353, 2.418, 8.337], [10.269, 0.332, 6.843], [8.254, 7.881, 8.664], [9.495, 2.877, 10.519], [8.756, 3.938, 8.099], [3.432, 5.638, 8.547], [9.342, 2.672, 8.931], [1.542, 2.299, 10.619], [9.035, 4.785, 17.306], [5.13, 3.299, 15.061], [4.519, 8.446, 11.144], [4.196, 6.774, 14.169], [1.164, 8.418, 18.0], [1.362, 6.518, 10.235], [0.407, 1.832, 6.799], [3.043, 1.366, 8.517], [9.001, 9.326, 8.647], [4.945, 4.82, 6.418], [0.233, 7.231, 5.748], [8.379, 9.572, 12.03], [9.237, 6.753, 6.187], [3.591, 7.899, 9.962], [8.638, 3.799, 6.472], [2.546, 6.866, 9.172], [3.883, 5.871, 6.992], [1.753, 7.31, 6.274], [0.758, 7.221, 11.594], [3.014, 7.684, 13.627], [3.73, 1.046, 11.153], [9.83, 2.774, 5.972], [2.514, 5.866, 6.097], [5.71, 3.415, 8.445], [0.394, 3.246, 12.833], [8.835, 3.252, 16.728], [7.04, 8.724, 6.271], [5.72, 7.371, 11.558], [10.392, 9.377, 13.663], [8.46, 1.379, 8.453], [5.44, 3.515, 10.008], [10.362, 0.81, 11.892], [4.424, 7.41, 7.017], [8.736, 6.409, 13.374], [5.634, 8.903, 5.467], [6.843, 6.234, 11.053], [0.209, 2.354, 11.532], [9.16, 6.843, 7.81], [8.917, 5.226, 5.759], [2.991, 2.015, 10.05], [9.444, 5.676, 14.627], [3.354, 1.25, 6.948], [6.888, 8.104, 7.793], [9.9, 6.662, 12.238], [7.098, 3.296, 6.176], [4.581, 2.198, 6.437], [8.854, 0.055, 7.603], [5.991, 0.697, 16.421], [6.044, 2.175, 10.762], [1.863, 7.658, 7.894], [6.059, 4.939, 10.482], [5.487, 9.792, 11.001], [5.31, 0.907, 11.518], [8.114, 7.74, 5.524], [9.152, 1.531, 24.519], [4.077, 10.3, 20.403], [3.966, 5.644, 16.591], [6.343, 1.528, 24.569], [9.153, 5.033, 24.516], [2.596, 8.619, 20.777], [1.413, 3.28, 22.757], [3.909, 8.529, 24.52], [7.926, 8.499, 20.843], [6.817, 8.015, 16.978], [9.297, 6.792, 20.416], [10.448, 10.278, 24.145], [5.629, 6.591, 19.275], [2.431, 6.964, 17.116], [3.904, 1.536, 24.515], [10.364, 2.749, 17.087], [7.781, 1.53, 23.046], [7.666, 10.366, 18.979], [3.944, 6.779, 22.56], [0.556, 0.015, 16.002], [9.159, 8.532, 24.519], [5.193, 8.655, 20.599], [7.536, 2.434, 17.138], [3.9, 5.033, 24.52], [6.342, 5.029, 24.57], [3.938, 3.287, 22.56], [5.371, 6.994, 15.832], [5.198, 6.78, 24.146], [3.935, 3.654, 16.491], [2.532, 5.031, 23.044], [6.3, 1.395, 18.453], [6.625, 8.317, 19.053], [4.029, 6.827, 20.373], [6.664, 3.28, 22.756], [10.45, 6.78, 24.141], [0.273, 5.744, 19.762], [5.348, 9.082, 15.022], [8.277, 1.521, 21.02], [5.212, 1.472, 20.265], [9.19, 3.279, 22.562], [8.377, 6.648, 16.543], [9.061, 10.23, 20.394], [7.78, 5.03, 23.045], [0.565, 4.429, 18.37], [9.192, 10.278, 22.562], [1.094, 5.031, 24.567], [10.461, 8.57, 20.507], [3.697, 3.041, 20.182], [1.093, 1.529, 24.573], [6.35, 8.532, 24.571], [6.667, 10.279, 22.753], [5.193, 3.28, 24.143], [8.439, 7.15, 18.64], [2.626, 10.366, 18.953], [6.668, 6.781, 22.759], [5.2, 10.278, 24.144], [1.417, 10.28, 22.757], [3.943, 10.277, 22.562], [2.737, 6.526, 18.917], [9.193, 6.782, 22.559], [0.196, 0.178, 19.235], [2.536, 8.531, 23.046], [2.529, 1.531, 23.046], [1.15, 5.445, 16.695], [2.732, 1.514, 20.964], [1.419, 6.782, 22.751], [7.883, 7.597, 14.115], [10.444, 3.279, 24.146], [2.118, 3.233, 18.798], [7.785, 8.53, 23.047], [1.1, 8.529, 24.568], [4.611, 2.754, 18.171], [6.63, 9.082, 13.126], [0.396, 3.922, 14.835], [7.612, 5.712, 12.371], [9.894, 8.071, 16.025], [8.411, 3.301, 20.504], [9.764, 3.244, 19.576], [1.302, 9.239, 19.45], [3.726, 8.738, 12.548], [0.44, 8.788, 11.256], [7.097, 3.137, 19.511], [6.735, 2.093, 14.869], [2.123, 8.216, 14.961], [0.471, 9.066, 15.232], [4.098, 8.185, 17.013], [5.957, 0.833, 13.011], [3.359, 4.926, 20.868], [3.37, 0.239, 16.316], [8.179, 5.058, 20.951], [1.605, 1.322, 17.472], [4.746, 9.89, 16.523], [8.8, 3.071, 15.099], [6.808, 5.665, 15.898], [2.232, 2.911, 15.888], [5.202, 10.02, 18.426]]}, "structure_after_r2SCAN": {"cell_angstrom": [10.5, 10.5, 30.0], "elements": "Si O Si O O O O O O Si O O Si O O O Si O O O Si O O O Si O O O O O Si O Si Si Si Si Si Si O O O O O Si Si O O O Si O O Si O Si Si O O Si O Si O O O O Si O O O O O Si O O Hf O O O O O O O O Hf Hf O Hf O O Hf O O O O O O O O O Hf Hf Hf Hf Hf Hf Hf O Hf O O O O O Hf Hf Hf Hf O O O Hf O O O Hf O O O Hf O O O O O Hf Hf O O O O Hf O Hf O O Y Y O O V O V O O O Y O V O O O O O Y V O O O O", "tags": "001010011000010001111111000001010000111000110110110101100110010001101110211221221112112121212112221212111221111211212211222211222212122112121221111111111111111111111111", "positions_angstrom": [[4.132, 8.754, 6.129], [2.688, 8.373, 5.427], [10.054, 9.797, 12.061], [7.721, 10.191, 6.49], [7.802, 7.077, 10.006], [3.812, 10.216, 6.737], [1.936, 1.716, 6.247], [3.824, 3.402, 10.174], [1.911, 6.919, 12.634], [5.612, 3.394, 6.841], [0.353, 2.418, 8.337], [10.269, 0.332, 6.843], [8.254, 7.881, 8.664], [9.491, 2.848, 10.516], [8.756, 3.938, 8.099], [3.432, 5.638, 8.547], [9.342, 2.672, 8.931], [1.544, 2.216, 10.548], [9.228, 4.612, 17.098], [5.352, 3.164, 14.804], [4.544, 8.445, 11.081], [4.229, 6.679, 13.973], [1.347, 8.279, 17.694], [1.352, 6.487, 10.184], [0.407, 1.832, 6.799], [3.043, 1.366, 8.517], [9.001, 9.326, 8.647], [4.945, 4.82, 6.418], [0.233, 7.231, 5.748], [8.496, 9.579, 11.884], [9.237, 6.753, 6.187], [3.601, 7.901, 9.916], [8.638, 3.799, 6.472], [2.546, 6.866, 9.172], [3.883, 5.871, 6.992], [1.753, 7.31, 6.274], [0.78, 7.236, 11.518], [3.061, 7.64, 13.508], [3.766, 1.027, 11.136], [9.83, 2.774, 5.972], [2.514, 5.866, 6.097], [5.71, 3.415, 8.445], [0.516, 3.363, 12.677], [9.073, 3.081, 16.52], [7.04, 8.724, 6.271], [5.744, 7.364, 11.5], [10.467, 9.305, 13.587], [8.46, 1.379, 8.453], [5.424, 3.509, 9.998], [10.428, 0.848, 11.969], [4.424, 7.41, 7.017], [8.79, 6.346, 13.243], [5.634, 8.903, 5.467], [6.846, 6.204, 11.008], [0.248, 2.364, 11.487], [9.16, 6.843, 7.81], [8.917, 5.226, 5.759], [3.013, 1.992, 10.044], [9.547, 5.623, 14.465], [3.354, 1.25, 6.948], [6.888, 8.104, 7.793], [9.891, 6.692, 12.084], [7.098, 3.296, 6.176], [4.581, 2.198, 6.437], [8.854, 0.055, 7.603], [6.172, 0.554, 16.162], [6.062, 2.166, 10.706], [1.863, 7.658, 7.894], [6.021, 4.942, 10.448], [5.511, 9.776, 10.873], [5.355, 0.876, 11.44], [8.114, 7.74, 5.524], [9.336, 1.333, 24.225], [4.252, 10.123, 20.118], [4.151, 5.495, 16.327], [6.528, 1.331, 24.276], [9.337, 4.836, 24.223], [2.754, 8.452, 20.48], [1.598, 3.082, 22.464], [4.093, 8.332, 24.226], [8.099, 8.311, 20.568], [6.968, 7.844, 16.726], [9.466, 6.601, 20.15], [10.632, 10.08, 23.852], [5.798, 6.38, 18.984], [2.629, 6.819, 16.856], [4.088, 1.338, 24.221], [10.619, 2.632, 16.841], [7.965, 1.333, 22.753], [7.857, 10.151, 18.689], [4.129, 6.581, 22.267], [0.605, -0.073, 15.92], [9.343, 8.334, 24.226], [5.357, 8.462, 20.302], [7.822, 2.184, 16.907], [4.085, 4.836, 24.227], [6.526, 4.831, 24.277], [4.122, 3.089, 22.267], [5.546, 6.844, 15.558], [5.382, 6.582, 23.852], [4.169, 3.511, 16.24], [2.716, 4.834, 22.751], [6.519, 1.205, 18.194], [6.791, 8.125, 18.793], [4.211, 6.626, 20.085], [6.848, 3.083, 22.463], [10.634, 6.582, 23.848], [0.474, 5.57, 19.573], [5.492, 8.939, 14.784], [8.45, 1.33, 20.714], [5.421, 1.272, 19.999], [9.374, 3.081, 22.269], [8.512, 6.455, 16.339], [9.244, 10.043, 20.108], [7.964, 4.833, 22.752], [0.789, 4.296, 18.163], [9.376, 10.081, 22.268], [1.278, 4.833, 24.274], [10.631, 8.378, 20.182], [3.925, 2.849, 19.919], [1.277, 1.331, 24.28], [6.534, 8.334, 24.278], [6.851, 10.082, 22.46], [5.377, 3.083, 23.85], [8.582, 6.944, 18.395], [2.816, 10.19, 18.66], [6.852, 6.584, 22.466], [5.384, 10.081, 23.851], [1.601, 10.083, 22.464], [4.127, 10.079, 22.269], [2.886, 6.343, 18.652], [9.377, 6.584, 22.266], [0.399, 0.024, 19.003], [2.72, 8.334, 22.752], [2.714, 1.333, 22.753], [1.312, 5.329, 16.466], [2.928, 1.329, 20.666], [1.604, 6.584, 22.458], [7.921, 7.523, 13.967], [10.628, 3.081, 23.852], [2.34, 3.09, 18.548], [7.969, 8.333, 22.754], [1.284, 8.331, 24.275], [4.821, 2.558, 17.897], [6.754, 9.052, 12.954], [0.6, 3.887, 14.702], [7.65, 5.63, 12.276], [9.965, 7.963, 15.887], [8.596, 3.112, 20.222], [9.972, 3.07, 19.316], [1.482, 9.074, 19.167], [3.734, 8.743, 12.462], [0.546, 8.821, 11.176], [7.286, 2.972, 19.213], [6.978, 1.979, 14.664], [2.211, 8.16, 14.859], [0.554, 8.976, 15.158], [4.288, 8.031, 16.765], [6.059, 0.75, 12.89], [3.584, 4.731, 20.576], [3.549, 0.102, 16.043], [8.354, 4.861, 20.661], [1.844, 1.209, 17.238], [4.921, 9.75, 16.284], [9.018, 2.971, 14.888], [6.951, 5.479, 15.666], [2.458, 2.801, 15.647], [5.374, 9.86, 18.15]]}, "run_times": ["melt and quench of 2 cells with the learned potential PET-MAD, 64 runs (168 atoms): 2,280 to 5,525 s each on 4 vCPUs (AMD EPYC, Intel Xeon).", "r²SCAN relaxation, 128 runs (168 atoms): 89 to 735 s each on 16 vCPUs (AMD EPYC, Intel Xeon).", "HSE06 single point, 4 runs (168 atoms): 454 to 712 s each on 16 vCPUs (AMD EPYC)."]}